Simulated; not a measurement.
{"formula": "Cs2Ni3S4", "space_group": "P6_3/mmc", "property": "lattice thermal conductivity", "of": {"temperature_K": 600}, "method": {"name": "the phonons' Boltzmann equation with three-phonon, four-phonon and isotope scattering, and wave-like tunnelling between branches, on forces from r²SCAN+rVV10", "program": "The DFT code, phono3py 4.13 and FourPhonon 1.3, with our own scripts for the force constants", "known_error": "In our test of r²SCAN near 300 K on 44 crystals that are bonded in three dimensions, it lay typically 13% above single crystals' measured values and 50% above polycrystals', and one in ten was off by a factor of 2."}, "notes": ["The crystal is taken as perfectly ordered, and any mixing of its elements on one kind of site, as in a solid solution, would usually lower the conductivity, and greatly if their masses differ widely.", "The conductivity is a mean over directions, for the perfect lattice as it is at 0 K, whether or not that survives to this temperature.", "The force constants were fitted to the forces in 52 randomly displaced supercells, with Born charges found by perturbation theory with r²SCAN.", "The strongest bonds set the cubic forces' share, which says little of a loosely held atom.", "The carriers' medians are weighted by the heat that each mode carries, and that of the free path needn't be the product of the other two. These medians follow whichever modes still carry the heat, so more scattering can raise them.", "The carriers' speed along a direction is only its part that way, and the figures that name no direction are of the mean.", "Branches are counted from the lowest at each wavevector.", "The phonons' mesh has 363 wavevectors, and a listed mode's share of the heat is that of all its equivalent wavevectors together. The modes nearest Γ also stand for the longer waves that the mesh misses, so their shares, and those of the lowest frequencies, depend on the mesh.", "Tunnelling between branches is in the conductivity, and is left out of the shares of the heat and of the medians.", "An element's sites are numbered in the order in which the structure lists them.", "Wavevectors q are in the reciprocal axes of the conventional cell.", "The remaining notes are on the crystal's structure and ground state.", "The gap in r²SCAN+rVV10 is typically 20 to 30% too narrow, by our tests."], "caution": "Some of these results are doubtful; see the notes after them.", "values": {"conductivity_W_per_m_K": 1.6, "conductivity_by_axis_W_per_m_K": {"a": 2.2, "b": 2.2, "c": 0.41}, "isotopically_pure_conductivity_W_per_m_K": 1.6, "conductivity_in_100_nm_grains_W_per_m_K": 1.4, "conductivity_by_axis_within_one_100_nm_grain_W_per_m_K": {"a": 1.9, "b": 1.9, "c": 0.36}, "frequency_below_which_heat_is_carried_in_100_nm_grains_cm-1": {"50%": 48, "90%": 170}, "percent_of_heat_by_the_lowest_three_branches_in_100_nm_grains": 35, "lattice_thermal_diffusivity_mm2_per_s": 0.96, "isochoric_heat_capacity_MJ_per_m3_K": 1.66, "heat_carriers": {"median_free_path_nm": 12, "median_speed_km_per_s": 2.1, "median_lifetime_ps": 5.1, "percent_of_heat_capacity_that_carries_half_the_heat": 2.8}, "heat_carriers_along_the_best_direction": {"median_speed_km_per_s": 1.8, "median_lifetime_ps": 4.9, "percent_of_heat_capacity_that_carries_half_the_heat": 2.0}, "heat_carriers_along_the_worst_direction": {"median_speed_km_per_s": 1.7, "median_lifetime_ps": 6.8, "percent_of_heat_capacity_that_carries_half_the_heat": 0.27}, "frequency_below_which_heat_is_carried_cm-1": {"50%": 45, "90%": 165}, "percent_of_heat_by_frequency_cm-1": {"0 to 25": 18, "25 to 50": 40, "50 to 75": 8, "75 to 100": 2, "100 to 125": 6, "125 to 150": 8, "150 to 175": 10, "175 to 200": 1, "200 to 225": 3, "over 225": 3}, "percent_of_heat_by_branch": {"1": 16, "2": 10, "3": 10, "4": 11, "5": 12, "6": 4, "7 to 54": 38}, "modes_that_carry_the_most_heat": [{"branch": 4, "at": "q = (1/11, 0, 0)", "equivalent_wavevectors": 6, "frequency_cm-1": 24, "speed_km_per_s": 3.9, "lifetime_ps": 13, "percent_of_heat": 3.5}, {"branch": 5, "at": "q = (1/11, 0, 1/3)", "equivalent_wavevectors": 12, "frequency_cm-1": 27, "speed_km_per_s": 3.3, "lifetime_ps": 6.8, "percent_of_heat": 3.1}, {"branch": 5, "at": "q = (1/11, 1/11, 1/3)", "equivalent_wavevectors": 12, "frequency_cm-1": 42, "speed_km_per_s": 3.3, "lifetime_ps": 7.8, "percent_of_heat": 2.5}, {"branch": 1, "at": "q = (1/11, 0, 1/3)", "equivalent_wavevectors": 12, "frequency_cm-1": 14, "speed_km_per_s": 2.1, "lifetime_ps": 9.6, "percent_of_heat": 2.2}, {"branch": 3, "at": "q = (1/11, 0, 1/3)", "equivalent_wavevectors": 12, "frequency_cm-1": 19, "speed_km_per_s": 2.0, "lifetime_ps": 13, "percent_of_heat": 2.0}, {"branch": 4, "at": "q = (1/11, 0, 1/3)", "equivalent_wavevectors": 12, "frequency_cm-1": 25, "speed_km_per_s": 3.3, "lifetime_ps": 6.6, "percent_of_heat": 2.0}, {"branch": 5, "at": "q = (1/11, 1/11, 0)", "equivalent_wavevectors": 6, "frequency_cm-1": 42, "speed_km_per_s": 3.6, "lifetime_ps": 11, "percent_of_heat": 2.0}, {"branch": 1, "at": "q = (3/11, 1/11, 1/3)", "equivalent_wavevectors": 24, "frequency_cm-1": 40, "speed_km_per_s": 2.3, "lifetime_ps": 5.7, "percent_of_heat": 1.5}], "heat_capacity_weighted_anharmonic_linewidth_percent_of_frequency": 2.8, "cubic_forces_at_classical_thermal_displacements_percent_of_harmonic": 29, "four_phonon_percent_of_heat_carrying_phonons_scattering": 14, "tunnelling_percent_of_conductivity": 7}, "structure": {"cell": {"a": 5.81, "c": 14.951}, "sites": [["Cs", "4f", "1/3", "2/3", 0.0877], ["Ni", "6h", 0.8337, 0.6674, 0.25], ["S", "4e", 0, 0, 0.1548], ["S", "4f", "1/3", "2/3", 0.6548]], "relaxed_in": "r²SCAN+rVV10", "starting_structure": "a calculated one from the Materials Project"}, "ground_state": {"method": "r²SCAN+rVV10", "program": "dft", "energy_above_hull_meV_per_atom": 0, "magnetic_order": "none"}, "notes_on_the_results": {"notes": ["The conductivity would be 18% higher without four-phonon scattering, and 6% lower in the relaxation-time approximation.", "Our own correction for the longest sound waves, which phono3py's mesh samples poorly, gives 6% of the conductivity.", "The grains' walls are taken to scatter every phonon. The conductivity in grains includes 0.11 W/(m K) of tunnelling, which was calculated again with the walls' scattering added to the modes' widths. The values by axis within one grain include tunnelling.", "Tunnelling isn't calculated again for the mean values without four-phonon scattering and with one isotope of each element, but is held at 0.11 W/(m K).", "By the fitted force constants, the lowest optical mode at Γ is 10 cm⁻¹, moving the atoms mostly perpendicular to c, with 42% of its kinetic energy on Cs, 34% on Ni and 24% on S (12% on S1 and 12% on S2); and the lowest mode of the waves that double the cell, at A, is 6 cm⁻¹, moving the atoms mostly perpendicular to c, with 45% of its kinetic energy on Cs, 32% on Ni and 23% on S (12% on S1 and 12% on S2). Under 40 cm⁻¹ the fit can be off by tens of cm⁻¹, and can hide a weak instability. A mode can be low because its atoms are heavy, so these shares needn't show which atom is held most loosely.", "In its harmonic spectrum, by frozen waves, a mode at Γ or on the zone's boundary is too soft, beside the calculation's noise, to be sure of its frequency or that it's real."]}, "run_times": {"this_property": ["Drawing of randomly displaced supercells: 1 s on 4 vCPUs (AMD EPYC).", "r²SCAN+rVV10 single point, 56 runs: from 8 s (54 atoms, 4 k-points) to 38 s (90 atoms, 8 k-points) on 16 vCPUs (AMD EPYC), summing to 18 min.", "r²SCAN DFPT permittivity and Born charges with their ground state (18 atoms, 81 k-points, further k-points of its own for the field's response): 18 s on 16 vCPUs (AMD EPYC).", "phono3py and FourPhonon, phonon Boltzmann transport with three-phonon scattering and randomly sampled four-phonon processes, after a fit of force constants to given forces (18 atoms, 363 three-phonon q-points): 2.1 min on 16 vCPUs (AMD EPYC).", "Together these used 5.3 vCPU-hours."]}}